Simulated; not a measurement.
{"formula": "Cs3Ag2ScF9", "space_group": "P-3m1", "property": "band gap", "method": {"name": "HSE06, without phonons or spin–orbit coupling", "program": "The DFT code, with its own PAW data", "known_error": "We have no test on such magnets, and in our tests on 44 magnetic insulators of 3d metals HSE06 missed the measured gap by 0.7 eV on average."}, "notes": ["The remaining notes are on the crystal's structure and ground state.", "Without a U, r²SCAN can turn an insulating oxide or halide with moments into a metal.", "r²SCAN can give a metal moments that are too large, or that the real one lacks, and can choose the wrong order."], "caution": "The crystal's structure or ground state is in some doubt; see the notes after the results.", "values": {"band_gap_eV": 0.28, "gap_type": null, "least_direct_gap_eV": null, "sizes_of_the_largest_moments_within_atomic_spheres_μB": {"Ag": 0.33, "F": 0.2}}, "structure": {"cell": {"a": 6.294, "c": 7.761}, "sites": [["Cs", "1a", 0, 0, 0], ["Cs", "2d", "1/3", "2/3", 0.3188], ["Ag", "2d", "1/3", "2/3", 0.8296], ["Sc", "1b", 0, 0, 0.5], ["F", "3e", 0.5, 0, 0], ["F", "6i", 0.1525, 0.8475, 0.6493]], "relaxed_in": "r²SCAN", "starting_structure": "a calculated one from the Alexandria database"}, "ground_state": {"method": "r²SCAN", "program": "dft", "energy_above_hull_meV_per_atom": 16, "band_gap_eV": 0.0, "magnetic_order": "ferromagnetic", "kind_of_order_is_decided_in_this_method": false}, "notes_on_the_results": {"notes": ["By itself the majority spin has a gap of 5.26 eV, and the minority spin one of 0.28.", "The band edges were sought over the whole zone, but the least direct gap wasn't.", "HSE06's state is the lowest that the DFT code found in a search among other orbitals, spin states and valences, in the ground state's cell and magnetic order.", "It lies 4.1 meV per atom below the state that HSE06 reaches without a search, which has no gap.", "Atoms of F whose moments are alike in size in r²SCAN, at about 0.11 μB, have from 0.05 to 0.20 μB in it.", "Its electrons have less symmetry than the structure, which wasn't relaxed in that state.", "A distortion would probably widen the gap.", "The search can miss a lower state, and doesn't try orders of the charges or orbitals that need a larger cell.", "The gap is from a k-mesh of 72 points, and changes by under 1% on one of 192.", "The remaining notes are on the crystal's structure and ground state.", "The magnetic order is undecided, since the lowest states are too close to rank with confidence.", "The Ag ions lie on a symmetry axis and, by a rough count from the net moment, may have their d level partly filled. Uniform strains that split it led to no clearly lower state, but no run started from a Jahn–Teller distortion that alternates from ion to ion. So r²SCAN could have missed a gap that needs such a distortion, or an order of the orbitals or charges."]}, "run_times": {"this_property": ["HSE06 single point (15 atoms, 72 k-points, spin-polarised): 2.2 min on 16 vCPUs (Intel Xeon).", "HSE06 search for a lower state of the electrons (15 atoms, 72 k-points, spin-polarised): 24 min on 16 vCPUs (Intel Xeon).", "HSE06 single point with a search for the band edges (15 atoms, 72 k-points, spin-polarised): 2.4 min on 16 vCPUs (Intel Xeon).", "HSE06 single point with a search for the band edges, on a denser k-mesh (15 atoms, 192 k-points, spin-polarised): 5.5 min on 16 vCPUs (Intel Xeon).", "Together these used 9.0 vCPU-hours."]}}